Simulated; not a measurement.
{"formula": "Ba2AlPaS6", "space_group": "Fm-3m", "property": "band gap", "method": {"name": "HSE06, without phonons or spin–orbit coupling, but for the values that name the coupling", "program": "dft", "known_error": "In our three tests on gaps that end in an empty f level, HSE06 without spin–orbit coupling lay 0 to 1.1 eV above the measured optical gap."}, "notes": ["The change that spin–orbit coupling makes to the gap is from HSE06 made self-consistent with it.", "The remaining notes are on the crystal's structure and ground state.", "Few compounds of Pa have been made, so a missing competing phase is likelier than usual."], "values": {"band_gap_eV": 2.3, "gap_type": "indirect", "valence_top_at": "Γ", "conduction_bottom_at": "L", "least_direct_gap_eV": 2.59, "least_direct_gap_at": "Γ", "band_gap_with_spin_orbit_eV": 2.29, "least_direct_gap_with_spin_orbit_eV": 2.48}, "structure": {"cell": {"a": 9.938}, "sites": [["Ba", "8c", 0.25, 0.25, 0.25], ["Al", "4a", 0, 0, 0], ["Pa", "4b", 0.5, 0.5, 0.5], ["S", "24e", 0.2397, 0, 0]], "relaxed_in": "r²SCAN+rVV10", "starting_structure": "a calculated one from the Alexandria database"}, "ground_state": {"method": "r²SCAN+rVV10", "program": "dft", "energy_above_hull_meV_per_atom": 24, "band_gap_eV": 1.6, "band_gap_with_spin_orbit_eV": 1.47, "magnetic_order": "none"}, "run_times": {"this_property": ["HSE06 single point (10 atoms, 4×4×4 k-mesh): 23 s on 16 vCPUs (Intel Xeon).", "HSE06 single point with band energies (10 atoms, 16 k-points, bands at 1 k-point): 13 s on 16 vCPUs (AMD EPYC).", "HSE06+SOC single point with band energies (10 atoms, 16 k-points, bands at 1 k-point): 56 s on 16 vCPUs (Intel Xeon).", "Together these used 25 vCPU-minutes."]}}